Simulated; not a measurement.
{"formula": "RbLaCu2F8", "space_group": "I422", "property": "band gap", "method": {"name": "HSE06, without phonons or spin–orbit coupling", "program": "dft", "known_error": "In our tests on 44 magnetic insulators of 3d metals, HSE06 missed the measured gap, mostly an edge of absorption, by 0.7 eV on average, and was usually too wide."}, "notes": ["Whether the gap is direct is judged in the zone of the magnetic cell, which is twice as large as the crystal's primitive cell and folds its bands.", "Excitations within a partly filled d shell can absorb light far below this gap.", "The remaining notes are on the crystal's structure and ground state.", "r²SCAN can choose the wrong magnetic order, or give one to a crystal that really has none."], "structure": {"cell": {"a": 5.922, "c": 10.602}, "sites": [["Rb", "2a", 0, 0, 0], ["La", "2b", 0, 0, 0.5], ["Cu", "4d", 0, 0.5, 0.25], ["F", "16k", 0.135, 0.3134, 0.6274]], "relaxed_in": "r²SCAN", "starting_structure": "a calculated one, made by putting other elements into a structure from the Materials Project or the Crystallography Open Database and relaxing it with the learned potential PET-OMat"}, "values": {"band_gap_eV": 5.46, "gap_type": "indirect", "least_direct_gap_eV": 5.55, "sizes_of_the_largest_moments_within_atomic_spheres_μB": {"Cu": 0.81}}, "ground_state": {"method": "r²SCAN", "program": "dft", "energy_above_hull_meV_per_atom": 45, "band_gap_eV": 2.52, "magnetic_order": "antiferromagnetic"}, "run_times": {"this_property": ["HSE06 single point with band energies (24 atoms, 18 k-points, bands at 7 k-points, spin-polarised): 46 s on 16 vCPUs (AMD EPYC)."]}}